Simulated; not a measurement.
{"formula": "C16H26Cl2N4O4Pt", "space_group": "P-1", "property": "refractive index and optical absorption", "method": {"name": "r²SCAN+rVV10 by independent particles, moved to HSE06's gap, without excitons, local fields, phonons or spin–orbit coupling", "program": "dft", "known_error": "In our tests on three crystals of molecules or rare-gas atoms the refractive index was 6 to 9% too high, partly because their relaxed cells are denser than the measured ones."}, "notes": ["If p, d or f levels of Pt form a band edge, spin–orbit coupling mixes them, which can brighten a weak or forbidden transition, though not one that parity forbids, and can shrink the spread between polarisations.", "If this gap lies between the filled and the empty d levels of Pt, excitations within that shell can absorb light far below it.", "The onsets rest on HSE06's gap, which is too narrow in such crystals, and leave out excitons, which lower a real edge and so take back much of that error, or reverse it. In our two tests, that gap lay 0.3 and 0.4 eV above the measured edge of absorption."], "caution": "The crystal's structure or ground state is in some doubt; see the notes after the results.", "structure": {"cell": {"a": 7.626, "b": 8.04, "c": 9.47, "alpha": 65.75, "beta": 86.67, "gamma": 65.4}, "sites": [["N", "2i", 0.012, 0.2666, 0.9135], ["N", "2i", 0.2856, 0.8062, 0.0646], ["H", "2i", -0.0029, 0.3947, 0.4043], ["H", "2i", 0.0486, 0.3579, 0.1639], ["H", "2i", 0.1744, 0.1492, 0.4477], ["H", "2i", 0.2353, 0.5072, 0.4361], ["H", "2i", 0.2861, 0.1387, 0.9526], ["H", "2i", 0.2584, 0.2912, 0.6017], ["H", "2i", 0.2518, 0.7076, 0.6188], ["H", "2i", 0.3032, 0.2599, 0.2028], ["H", "2i", 0.3771, 0.4807, 0.882], ["H", "2i", 0.4172, 0.8312, 0.4137], ["H", "2i", 0.4448, 0.4921, 0.6156], ["H", "2i", 0.4526, 0.6742, 0.84], ["H", "2i", 0.4689, 0.8815, 0.565], ["Pt", "1a", 0, 0, 0], ["C", "2i", 0.1476, 0.3081, 0.3931], ["C", "2i", 0.1533, 0.5734, 0.1397], ["C", "2i", 0.1653, 0.366, 0.2182], ["C", "2i", 0.2823, 0.344, 0.479], ["C", "2i", 0.3241, 0.6132, 0.1278], ["C", "2i", 0.4105, 0.6226, 0.6407], ["C", "2i", 0.4723, 0.5463, 0.8156], ["C", "2i", 0.5014, 0.241, 0.4694], ["O", "2i", 0.1826, 0.2824, 0.9028], ["O", "2i", 0.4098, 0.8789, 0.0408], ["Cl", "2i", 0.0181, 0.0072, 0.7513]], "relaxed_in": "r²SCAN+rVV10", "starting_structure": "a measured one from the Crystallography Open Database"}, "values": {"refractive_index_at_long_wavelengths": 1.84, "electronic_permittivity": 3.38, "refractive_index_at_589_nm": 1.91, "refractive_index_at_589_nm_by_polarisation": {"at 7° from c": 1.74, "at 49° from b": 1.91, "at 14° from a": 2.08}, "birefringence_at_long_wavelengths": 0.238, "birefringence_at_589_nm": 0.333, "abbe_number": 12, "onset_of_direct_absorption_at_1_per_μm_eV": 3.11, "onset_above_band_gap_eV": 0.29, "onset_of_direct_absorption_at_10_per_μm_eV": 3.18, "direct_absorption_at_589_nm_per_μm": 0, "efficiency_of_an_ideal_solar_cell_0.5_μm_thick_by_direct_absorption_percent": 3.7}, "ground_state": {"method": "r²SCAN+rVV10", "program": "dft", "energy_above_hull_meV_per_atom": 294, "magnetic_order": "none"}, "notes_on_the_results": {"notes": ["Every transition is moved up by 0.91 eV, which makes the least direct gap 2.85 eV, as in HSE06. The band gap in HSE06 is 2.82 eV, and without phonons nothing is absorbed between the two.", "The transition across r²SCAN+rVV10's least direct gap, at Γ, is forbidden or nearly so: its Kane energy 2|p|²/m is under 0.01 eV. The first transition at that point whose mean Kane energy is 1 eV or more lies 1.28 eV higher.", "Some polarisation reaches 1 per μm at 3.10 eV, and at 4.54 eV all of them do, a spread of 1.44 eV. The first polarisation lies at 16° from a and the last at 7° from c, 80° apart.", "Up to 10 eV, the mean ε₂, smoothed by 0.1 eV, has 6 peaks, of which the lowest in energy and the most prominent are 1.5 at 3.4 eV, 2.4 at 4.1 eV, 4.2 at 5.0 eV and 4.4 at 6.0 eV.", "Sunlight (AM1.5G) offers 2.9 mA/cm² above the band gap of 2.82 eV, of which a film 500 nm thick on a mirror, with no reflection at its front, absorbs 1.6. With only the radiative loss of a perfect absorber with that gap, a film's efficiency would be 3.7%.", "The remaining notes are on the crystal's structure and ground state.", "In our tests on crystals of molecules, so narrow a gap in r²SCAN+rVV10 was typically 25 to 40% narrower than HSE06's."]}, "run_times": {"this_property": ["HSE06 single point with band energies (53 atoms, 3×3×3 k-mesh, bands at 8 k-points): 58 s on 32 vCPUs (Intel Xeon).", "r²SCAN+rVV10 single point with independent-particle optics (53 atoms, 48 k-points, 209 bands, k·p interpolation between the k-points): 77 s on 16 vCPUs (Intel Xeon).", "r²SCAN+rVV10 single point with independent-particle optics (53 atoms, 48 k-points, 1 k-point for the optics, 73 empty bands): 58 s on 16 vCPUs (Intel Xeon).", "Together these used 67 vCPU-minutes."]}}